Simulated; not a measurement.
{"formula": "Rb3K(O2)4", "space_group": "I-42m", "property": "effective masses", "method": {"name": "r²SCAN without spin–orbit coupling or phonons, as the bare bands' conductivity masses, averaged over each edge's carriers at 300 K", "program": "The DFT code and BoltzTraP2 26.3.1"}, "notes": ["A carrier's mass is the harmonic mean over directions.", "The distance to the next band is the least at one k-point, among the states within 0.1 eV of the edge.", "The masses are averaged over magnetic domains.", "The moments are held in their order, which a real crystal may have lost at 300 K. Another order, even of nearly the same energy, can halve or double a heavy mass.", "Values are capped at 50 mₑ. A heavier mass is only rough, and the interpolation's noise can make it far too light.", "Coordinates of k are in the reciprocal axes of the conventional cell.", "The remaining notes are on the crystal's structure and ground state.", "Where the moments lie on non-metals, the gap in r²SCAN can be far narrower than a hybrid functional's.", "r²SCAN can choose the wrong magnetic order, or give one to a crystal that really has none."], "caution": "Some of these results are doubtful; see the notes after them.", "values": {"electron_mass_mₑ": "over 50", "electron_masses_by_direction_mₑ": {"in the ab plane": "over 50", "along c": "over 50"}, "electron_density_of_states_mass_mₑ": 22, "effective_density_of_conduction_states_at_300_K_per_cm3": 2.6e+21, "conduction_bottom_at": "zone-boundary point k = (0.5, 0, 0.5)", "distance_to_the_next_conduction_band_of_its_spin_eV": 0.0, "hole_mass_mₑ": 17, "hole_masses_by_direction_mₑ": {"in the ab plane": 13, "along c": 46}, "hole_density_of_states_mass_mₑ": 12, "effective_density_of_valence_states_at_300_K_per_cm3": 1e+21, "valence_top_at": "Γ", "distance_to_the_next_valence_band_of_its_spin_eV": 0.03}, "structure": {"cell": {"a": 7.634, "c": 8.499}, "sites": [["Rb", "2a", 0, 0, 0], ["Rb", "4d", 0, 0.5, 0.25], ["K", "2b", 0, 0, 0.5], ["O", "8i", 0.1698, 0.1698, 0.261], ["O", "8i", 0.2413, 0.2413, 0.3892]], "relaxed_in": "r²SCAN", "starting_structure": "a calculated one from the Alexandria database"}, "ground_state": {"method": "r²SCAN", "program": "dft", "energy_above_hull_meV_per_atom": 50, "magnetic_order": "antiferromagnetic"}, "notes_on_the_results": {"notes": ["Electrons, whose edge lies at the zone-boundary point k = (0.5, 0, 0.5): 51 mₑ in the ab plane and 57 along c, with a harmonic mean of 53. Their density-of-states mass, with all bands and valleys, is 21.8 mₑ. At the edge's own wavevector, the next band of its spin lies 0.09 eV higher. Among the states within 0.1 eV of the edge, that vertical distance falls to zero.", "The gap of these bands, 0.78 eV, is well under HSE06's, 2.56, so their edges may be other states than the real ones, or have other shapes."], "on_the_method": {"known_error": "We have no test on magnets or on bands as narrow as its electrons' and holes', whose masses depend strongly on the functional, and whose real carriers often hop as small polarons."}}, "run_times": {"this_property": ["r²SCAN single point with band energies, 4 runs (12 atoms, 192 k-points, spin-polarised): from 25 s (bands at 68 k-points) to 72 s (bands at 124 k-points) on 16 vCPUs (Intel Xeon), summing to 3.9 min.", "BoltzTraP2, band interpolation and Boltzmann transport (12 atoms, 10 bands, 152 irreducible k-points): 8 s on 4 vCPUs (AMD EPYC).", "Together these used 63 vCPU-minutes."]}}